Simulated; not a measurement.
{"formula": "RaSrMnWO6", "space_group": "F-43m", "property": "effective masses", "method": {"name": "r²SCAN+U without spin–orbit coupling or phonons, as the bare bands' conductivity masses, averaged over each edge's carriers at 300 K", "program": "The DFT code and BoltzTraP2 26.3.1"}, "notes": ["The distance to the next band is the least at one k-point, among the states within 0.1 eV of the edge.", "The masses are averaged over magnetic domains.", "Spin–orbit coupling on its heavy atoms can change the masses markedly.", "The moments are held in their order, which a real crystal may have lost at 300 K. Another order, even of nearly the same energy, can halve or double a heavy mass.", "These masses can depend strongly on the U, and with the same U two codes differed by a quarter in one of our tests. Real carriers in such a crystal may hop as small polarons, which are left out.", "The remaining notes are on the crystal's structure and ground state.", "Nearly all the compounds of Ra from which the hull is built are copies of like elements' compounds, so a missing competing phase is likelier than usual.", "In our tests on oxides of divalent Mn or Ni, the gap in r²SCAN with a U was mostly too narrow, by up to 1.8 eV.", "r²SCAN+U can choose the wrong magnetic order, or give one to a crystal that really has none."], "caution": "Some of these results are doubtful; see the notes after them.", "structure": {"cell": {"a": 8.204}, "sites": [["Ra", "4a", 0, 0, 0], ["Sr", "4b", 0.5, 0.5, 0.5], ["Mn", "4c", 0.25, 0.25, 0.25], ["W", "4d", 0.75, 0.75, 0.75], ["O", "24g", 0.5152, 0.25, 0.25]], "relaxed_in": "r²SCAN+U (U = 1.7 eV on Mn and 3 eV on W)", "starting_structure": "a guess, made by putting other elements into another crystal's structure, with its cell estimated from like compounds, by learned potentials and a fit to DFT's volumes"}, "values": {"electron_mass_mₑ": 1.7, "electron_density_of_states_mass_mₑ": 3.9, "effective_density_of_conduction_states_at_300_K_per_cm3": 2e+20, "distance_to_the_next_conduction_band_of_its_spin_eV": 0.26, "hole_mass_mₑ": 10, "hole_density_of_states_mass_mₑ": 16, "effective_density_of_valence_states_at_300_K_per_cm3": 1.7e+21, "distance_to_the_next_valence_band_of_its_spin_eV": 0.0}, "ground_state": {"method": "r²SCAN+U", "program": "dft", "energy_above_hull_meV_per_atom": 29, "magnetic_order": "antiferromagnetic"}, "notes_on_the_results": {"notes": ["The magnetic cell is twice as large as the crystal's primitive cell. That folds the bands, so the next band can be the same one, brought from another wavevector."], "on_the_method": {"known_error": "We have no test on magnets or on bands as narrow as its holes', whose masses depend strongly on the functional and the U, and whose real carriers often hop as small polarons."}}, "run_times": {"this_property": ["r²SCAN+U single point with band energies, 6 runs (20 atoms, 256 k-points, spin-polarised): from 50 s (bands at 14 k-points) to 5.4 min (bands at 320 k-points) on 16 vCPUs, summing to 16 min.", "BoltzTraP2, band interpolation and Boltzmann transport (20 atoms, 12 bands, 445 irreducible k-points): 15 s on 4 vCPUs (AMD EPYC).", "Together these used 4.3 vCPU-hours."]}}